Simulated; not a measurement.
{"formula": "LaGeTe3", "space_group": "P2_1/c", "property": "relaxed structure and formation energy", "method": {"name": "r²SCAN+rVV10", "program": "dft"}, "notes": ["A learned potential took the relaxation's first steps, and DFT finished it. No distortion of lower symmetry was looked for, except any that an order of spins or orbitals brings, so the crystal may be unstable against one.", "The values with spin–orbit coupling rest on a further run, with no atom moved. All the others leave it out.", "The hull is built from a list of measured and predicted phases of these elements, in the same method. Most of those were relaxed by a learned potential and then loosely by DFT, which in a few left the potential's cell as it was.", "A label such as Te1 counts that element's sites, in the structure's order.", "The formation energy is relative to double hcp La, diamond Ge and trigonal Te.", "Our list of phases has no other structure of this formula, so none was compared.", "Without spin–orbit coupling, a narrow gap in r²SCAN+rVV10 of a compound of Sb, Te, Hg or Tl can be too wide as well as too narrow.", "With spin–orbit coupling a gap in r²SCAN+rVV10 is usually too narrow, so it needn't be nearer the real one than the gap without."], "caution": "Some of these results are doubtful; see the notes after them.", "structure": {"cell": {"a": 7.444, "b": 8.519, "c": 12.468, "beta": 124.4}, "sites": [["La", "4e", 0.2093, 0.1235, 0.2504], ["Ge", "4e", 0.1408, 0.5952, 0.066], ["Te", "4e", 0.0923, 0.1784, 0.9385], ["Te", "4e", 0.2912, 0.6927, 0.9358], ["Te", "4e", 0.4258, 0.033, 0.7839]], "relaxed_in": "r²SCAN+rVV10", "before_relaxation": {"source": "a calculated one from the Alexandria database", "space_group": "P2_1/c", "cell": {"a": 7.549, "b": 8.579, "c": 12.53, "beta": 124.75}, "sites": [["La", "4e", 0.2129, 0.1244, 0.2513], ["Ge", "4e", 0.1424, 0.5955, 0.0673], ["Te", "4e", 0.0923, 0.1772, 0.9381], ["Te", "4e", 0.289, 0.6936, 0.9343], ["Te", "4e", 0.4322, 0.0349, 0.787]]}}, "values": {"formation_energy_eV_per_atom": -0.973, "energy_above_hull_meV_per_atom": 39, "cohesive_energy_eV_per_atom": 4.13, "band_gap_eV": 1.06, "gap_is_direct": false, "least_direct_gap_eV": 1.29, "density_g_per_cm3": 6.05, "volume_Å3_per_atom": 32.62, "magnetic_order": "none", "formation_energy_with_spin_orbit_eV_per_atom": -0.967, "band_gap_with_spin_orbit_eV": 0.89, "least_direct_gap_with_spin_orbit_eV": 1.11, "dimensions_of_bonding": 3, "is_polar": false, "nearest_neighbours_Å": {"Ge–Ge": 2.42, "Ge–Te": 2.56, "La–Te": 3.25}, "neighbours": {"La": "8 Te at 3.25 to 3.61 Å", "Ge": "1 Ge at 2.42 Å and 3 Te (1 at 2.56 and 2 at 2.57 Å) [GeTe₃, with angles of 106, 114 and 119°]", "Te1": "1 Ge at 2.57 Å and 3 La (1 at 3.35, 1 at 3.38 and 1 at 3.50 Å)", "Te2": "1 Ge at 2.57 Å and 3 La (1 at 3.37, 1 at 3.46 and 1 at 3.61 Å)", "Te3": "1 Ge at 2.56 Å and 2 La at 3.25 and 3.26 Å"}, "lowest_mixture_of_other_formulas": [{"formula": "LaTe2", "space_group": "P4bm", "share_of_atoms": 0.6, "formation_energy_eV_per_atom": -1.642, "structure_is_from": "the Materials Project"}, {"formula": "GeTe", "space_group": "R-3m", "share_of_atoms": 0.4, "formation_energy_eV_per_atom": -0.069, "structure_is_from": "Alexandria"}], "energy_above_that_mixture_meV_per_atom": 39}, "notes_on_the_results": {"notes": ["Through its 8 Te, La shares edges with 4 La and 2 Ge, and corners with 6 La and 4 Ge. Through its 3 Te, Ge shares edges with 2 La, and corners with 4 La.", "No moments survive from a start with parallel spins.", "The band gap is indirect, from a point near k = (0, 0.07, 0) to the zone-boundary point k = (0.5, 0, 0). The least direct gap lies at Γ. Here k is in the reciprocal axes of the conventional cell.", "Its band edges weren't searched for again with spin–orbit coupling, so its gap with that may be too wide."], "on_the_method": {"known_error": "On compounds with a large volume per atom in our tests, it missed measured formation enthalpies by 0.06 eV per atom and volumes by 1.7% on average. Its competing phases and elements may have used any of our builds. Put on one zero, their energies agreed within 0.13 meV per atom in nine of ten, but about one magnetic run in fifty ended in another state."}}, "run_times": {"relaxation_and_ground_state": ["The learned potential PET-MAD, first guess at the structure, which DFT may not use (20 atoms): 15 s on 4 vCPUs (AMD EPYC).", "r²SCAN+rVV10 single point, 2 runs (20 atoms): 16 s (18 k-points, spin-polarised) and 17 s (60 k-points) on 16 vCPUs (AMD EPYC).", "r²SCAN+rVV10 single point (20 atoms, 12 k-points): 13 s on 4 vCPUs (AMD EPYC).", "r²SCAN+rVV10 relaxation (20 atoms, 18 k-points, 5 steps): 16 s on 16 vCPUs (AMD EPYC).", "r²SCAN+rVV10 single point with band energies, 4 runs (20 atoms, 18 k-points): from 10 s (bands at 9 k-points) to 23 s (bands at 69 k-points) on 16 vCPUs (AMD EPYC), summing to 55 s.", "r²SCAN+rVV10+SOC single point with band energies (20 atoms, 12 k-points, bands at 14 k-points): 36 s on 16 vCPUs (AMD EPYC).", "Together these used 39 vCPU-minutes."]}}